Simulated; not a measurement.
{"formula": "Ge", "space_group": "Fd-3m", "property": "relaxed structure and ground state", "method": {"name": "optB86b-vdW", "program": "VASP 6.6.1", "in_general": "The crystal is relaxed with density functional theory in VASP, a plane-wave PAW code, using optB86b-vdW, a nonlocal van der Waals functional, with spin. DFT starts from a learned potential's guess (PET-MAD or PET-OMat) where that lies near the starting structure, and from the starting structure too where the guess goes far. A few collinear magnetic orders are tried wherever a moment survives, and the relaxation keeps the starting symmetry unless such an order lowers it. All this is at 0 K, for perfectly ordered crystals, without zero-point energy, spin–orbit coupling or a Hubbard U. VASP gives the energies, forces and stresses, and our own optimiser moves the atoms and the cell, with the stress corrected for the finite cutoff."}, "structure": {"origin_choice": 2, "cell": {"a": 5.713}, "sites": [["Ge", "8a", 0.125, 0.125, 0.125]], "relaxed_in": "optB86b-vdW", "starting_structure": "a measured one from the Crystallography Open Database", "before_relaxation": {"space_group": "Fd-3m", "origin_choice": 2, "cell": {"a": 5.658}, "sites": [["Ge", "8a", 0.125, 0.125, 0.125]]}}, "values": {"volume_Å3_per_atom": 23.31, "density_g_per_cm3": 5.17, "formation_energy_eV_per_atom": 0.0, "band_gap_eV": 0.0, "magnetic_order": "none"}, "measured": ["Measured at 298 K: a = 5.658 Å (Hom et al., Journal of Applied Crystallography, 1975; COD 9011999). The relaxed volume is 2.9% larger."], "notes_on_the_results": {"notes": ["Relaxed Ge: space group Fd-3m, 2 atoms in the primitive cell, 23.31 Å³ per atom, 5.17 g/cm³", "Neighbours: Ge has 4 Ge at 2.47 Å [tetrahedron].", "Formation energy: 0.000 eV per atom, from Ge (space group Fd-3m).", "Magnetism: no moments survive from a start with parallel spins.", "Band gap (optB86b-vdW): none, or under 0.05 eV, as the valence and conduction bands touch or nearly do. The density of states at the Fermi level, averaged over about 0.1 eV, is under 0.02 per eV per atom."]}, "run_times": {"this_calculation": ["VASP, optB86b-vdW single point (2 atoms, 5×5×5 k-mesh, spin-polarised, light settings): 15 s on 16 vCPUs (Intel Xeon).", "The learned potential PET-OMat, finite-difference Hessian to precondition DFT's relaxation, 2 runs (2 atoms): 5 to 6 s each on 4 vCPUs (Intel Xeon).", "VASP, optB86b-vdW relaxation, 2 runs (2 atoms, 3 steps): 44 s (13×13×13 k-mesh) and 56 s (1,024 k-points) on 16 vCPUs (Intel Xeon).", "VASP, optB86b-vdW single point with band energies (2 atoms, 1,024 k-points, bands at 368 k-points): 46 s on 16 vCPUs (AMD EPYC).", "Together these used 44 vCPU-minutes."]}}